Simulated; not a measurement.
{"material": "amorphous SiO₂/largely crystalline HfO₂ with an oxide layer of 50% Ga and 50% In, at 10.9×10¹⁴ cations/cm²", "family": "thinner and thicker dipole layers between amorphous silica and largely crystalline hafnia", "design": {"dopant": "In", "codopant": "Ga", "share": 50, "cations": 12}, "added_cations_1e14_per_cm2": {"Ga": 5.44, "In": 5.44}, "method": "Learned potentials made this structure. NEP89 quenched the two films, and PET-MAD relaxed them, and then, with every mass set to 25 u, melted the middle of the stack at 5000 K, held it at 3200 K for 4.5 ps, cooled it to 1400 K in 9 ps and then to 100 K, and relaxed it. r²SCAN at 500 eV (PAW, Γ point, dipole correction) then relaxed it for up to 12 steps, towards 0.12 eV/Å. Atoms tagged 0 stayed where the potentials put them, and those tagged 2 moved as one body. The undoped stacks' and crystalline oxides' values were calculated beforehand in the DFT code, with the same PAW files. A threshold shift is the vacuum step of a blank, which is the same stack with a layer of HfO₂, less this stack's. The blank's layer has as many cations as this one. What HSE06 adds to the blank is taken from a blank with eight. No cell was tested for whether bonds still join the silica to the hafnia.", "check_against_measurements": "At this dose the method failed its check. With La, Al and Y, mean shifts from the blank were 0.37 V off, where predicting no shift gives 0.29, though the three came out in the measured order. From the stack with no layer, which wasn't the check's zero, they were 0.20 V off. The measured values were interpolated or scaled from other doses, and the other elements and quantities are unchecked at this one. No measured shift was compared for Ga. No measured shift was compared for In.", "limits": "There is no silicon channel, gate metal or fixed charge, and the layer was put at the interface by hand. The potentials have no explicit long-range electrostatics. PET-MAD's energies favour large dipoles more than r²SCAN's do, so it probably exaggerates differences between layers. The slab's free faces can set its gap. The melt's height is fixed by an assumed volume for each oxide, which the added thickness mostly repeats.", "note": "This is one small glass. Its step scatters from glass to glass by 0.6 to 1.2 V, depending on the layer, so only the mean of many is a prediction. A state's shares are as the DFT code divides it among the atoms, and another division would give other shares.", "zero_of_the_shifts": "The blank only adds HfO₂ to HfO₂, which should shift nothing, yet its vacuum step lies 0.41 ± 0.05 V from that of the stack with no layer, for an unknown cause. So the zero of these shifts is unsure by about that much, and those from the blank were mostly more negative than the measured ones. This layer's mean shift is negative from the blank and positive from the stack with no layer, so the calculation doesn't show which way it moves a threshold.", "threshold_shift_of_all_cells_V": {"mean": -0.045, "standard_error": 0.074, "cells": 126, "mean_from_the_stack_with_no_layer": 0.359}, "r2SCAN": {"vacuum_step_hafnia_less_silica_eV": -1.608, "slab_gap_eV": 3.016, "highest_filled_state_shares": {"O": 0.95, "Si": 0.02, "Hf": 0.0, "In": 0.01, "Ga": 0.01}, "lowest_empty_state_shares": {"O": 0.57, "Si": 0.04, "Hf": 0.05, "In": 0.27, "Ga": 0.07}, "threshold_shift_V": 0.137, "largest_force_left_eV_per_angstrom": 0.089, "dopants": {"Ga": {"effective_coordination_number": 4.19, "oxygen_bond_angstrom": 1.878, "share_of_its_oxygens_on_Si": 0.35, "share_of_its_oxygens_on_Hf": 0.6}, "In": {"effective_coordination_number": 4.49, "oxygen_bond_angstrom": 2.12, "share_of_its_oxygens_on_Si": 0.52, "share_of_its_oxygens_on_Hf": 0.48}}, "Si_O_Si_bridges": 40, "oxygens_on_one_Si": 16, "O_O_bonds": 0}, "structure_from_the_learned_potentials": {"cell_angstrom": [10.5, 10.5, 30.0], "elements": "O O O O O Si Si O Si Si Si O Si Si O O O Si O Si Si O O Si Si Si O O O O O Si O O O O O O O O Si O O O Si O O O O O O O O Si O O O Si Si O Si Si Si O Si O Si O O O O O Hf O O O Hf O Hf O O O O O O O Hf O O O Hf Hf O O O O Hf O O O O O O Hf Hf O Hf O Hf O O Hf O O Hf Hf O O Hf O Hf O Hf O Hf O Hf O O Hf O Hf O O Hf O O O O O O O Hf Hf O O In O O O O O O O Ga O O Ga O In Ga O In In Ga Ga O In O Ga In O O O", "tags": "101011000000111100101101001100010011001110100001010111001011010010110110211222221212112212212221212111111112222111222112211211122212121221211211111111111111111111111111111111", "positions_angstrom": [[9.62, 7.32, 10.633], [6.463, 9.793, 5.324], [8.011, 5.969, 12.406], [7.145, 3.904, 5.704], [6.381, 6.544, 14.438], [9.329, 0.775, 9.082], [5.062, 9.721, 6.162], [4.737, 3.018, 6.248], [2.286, 0.317, 6.241], [1.471, 7.931, 7.51], [6.609, 5.971, 8.597], [3.157, 4.156, 7.978], [3.606, 5.964, 11.537], [9.355, 5.921, 11.463], [1.16, 8.108, 9.11], [4.671, 4.892, 12.181], [5.326, 6.929, 8.222], [5.747, 4.28, 6.439], [2.796, 6.538, 12.797], [3.699, 2.698, 7.437], [0.167, 8.534, 10.329], [4.652, 1.532, 11.32], [3.79, 0.089, 5.605], [3.923, 10.096, 15.141], [8.681, 3.822, 6.272], [6.807, 9.943, 8.591], [9.942, 10.001, 9.892], [4.29, 7.202, 10.697], [4.597, 8.189, 6.052], [6.177, 4.528, 7.99], [0.676, 4.201, 8.616], [3.625, 1.649, 10.021], [8.748, 3.639, 7.892], [8.982, 10.395, 5.384], [0.038, 5.591, 12.492], [6.722, 6.337, 10.146], [1.889, 9.407, 6.953], [8.011, 6.479, 7.876], [9.784, 2.171, 9.817], [7.692, 0.702, 9.113], [2.199, 4.225, 9.307], [4.516, 2.015, 8.656], [5.193, 0.23, 15.967], [9.978, 0.842, 7.601], [9.97, 1.032, 5.985], [5.452, 10.163, 7.701], [8.366, 7.775, 5.562], [2.518, 2.866, 10.15], [2.732, 6.909, 7.258], [4.237, 10.349, 13.56], [0.962, 0.732, 5.377], [9.773, 1.085, 18.666], [2.654, 0.364, 10.109], [4.231, 1.382, 12.877], [9.45, 2.54, 5.625], [2.49, 1.681, 7.115], [6.178, 7.908, 12.183], [7.912, 9.303, 5.903], [5.837, 7.656, 10.638], [6.324, 8.988, 9.818], [9.066, 6.73, 6.616], [7.228, 7.188, 13.156], [4.341, 6.862, 6.913], [4.889, 5.607, 6.008], [9.356, 1.253, 14.387], [9.337, 5.275, 5.934], [9.724, 3.711, 9.197], [9.114, 5.724, 15.622], [0.046, 7.358, 6.946], [2.564, 5.384, 10.365], [9.21, 4.708, 10.36], [7.828, 9.237, 7.536], [9.636, 9.414, 23.136], [9.246, 5.776, 21.062], [5.697, 8.488, 18.086], [0.249, 0.664, 22.857], [6.968, 7.664, 24.227], [5.816, 2.414, 24.667], [4.377, 2.412, 23.147], [3.008, 9.406, 24.609], [4.363, 9.245, 20.988], [0.564, 5.914, 24.672], [9.472, 9.39, 21.096], [5.817, 5.917, 24.667], [5.662, 4.253, 19.989], [3.977, 2.413, 21.018], [6.968, 4.165, 24.232], [3.007, 5.909, 24.62], [2.568, 0.374, 15.62], [0.25, 4.162, 22.86], [9.633, 2.414, 23.139], [9.27, 10.023, 17.309], [2.971, 0.662, 22.662], [5.496, 4.162, 22.851], [3.008, 2.405, 24.625], [2.608, 1.728, 12.874], [9.635, 5.914, 23.135], [4.039, 0.041, 18.721], [0.564, 2.412, 24.676], [0.52, 7.277, 20.008], [1.699, 9.829, 20.625], [3.652, 8.551, 15.747], [7.534, 0.697, 16.877], [3.201, 0.576, 20.466], [8.893, 7.618, 20.253], [0.571, 9.147, 17.217], [2.188, 7.98, 20.709], [5.498, 7.66, 22.841], [4.379, 5.91, 23.146], [2.974, 7.65, 22.661], [8.255, 2.418, 24.604], [5.116, 7.702, 19.865], [6.493, 5.909, 17.337], [1.485, 4.532, 19.816], [1.716, 7.66, 24.246], [1.715, 4.159, 24.252], [8.224, 4.164, 22.648], [3.292, 7.578, 19.141], [3.55, 4.252, 20.286], [8.224, 0.668, 22.647], [6.965, 0.665, 24.23], [6.954, 6.717, 20.252], [0.287, 2.79, 19.245], [8.255, 9.415, 24.597], [6.081, 3.912, 17.941], [9.621, 2.393, 20.901], [8.631, 0.569, 20.38], [2.972, 4.152, 22.668], [0.565, 9.412, 24.674], [4.381, 9.41, 23.138], [7.917, 3.886, 18.895], [1.717, 0.66, 24.248], [10.049, 2.502, 15.323], [0.252, 7.665, 22.852], [7.526, 4.725, 20.621], [5.816, 9.414, 24.66], [8.256, 5.918, 24.599], [6.318, 3.5, 15.845], [8.226, 7.662, 22.645], [8.23, 9.374, 18.971], [4.11, 6.068, 21.008], [5.494, 0.664, 22.845], [2.684, 4.835, 16.629], [6.128, 0.078, 18.197], [0.869, 8.967, 11.714], [5.065, 2.319, 13.911], [9.642, 8.253, 14.833], [1.304, 4.689, 14.932], [9.676, 10.414, 15.268], [1.051, 7.612, 14.781], [1.673, 6.451, 17.31], [8.234, 8.374, 13.5], [5.369, 2.043, 17.879], [8.351, 8.287, 16.492], [10.162, 4.302, 15.838], [7.813, 1.508, 14.121], [9.256, 6.506, 18.516], [0.532, 5.873, 18.737], [6.753, 0.778, 19.948], [5.353, 7.266, 16.211], [1.303, 6.121, 13.64], [0.004, 1.251, 13.199], [5.375, 4.533, 14.102], [1.561, 2.072, 14.605], [8.228, 6.501, 17.015], [6.483, 1.669, 15.402], [3.877, 4.37, 18.221], [3.358, 1.466, 17.416], [2.035, 1.854, 19.195], [1.813, 8.117, 16.425], [1.278, 0.456, 11.634], [0.246, 4.123, 17.636], [4.12, 5.584, 15.586], [2.552, 2.882, 16.235]]}, "structure_after_r2SCAN": {"cell_angstrom": [10.5, 10.5, 30.0], "elements": "O O O O O Si Si O Si Si Si O Si Si O O O Si O Si Si O O Si Si Si O O O O O Si O O O O O O O O Si O O O Si O O O O O O O O Si O O O Si Si O Si Si Si O Si O Si O O O O O Hf O O O Hf O Hf O O O O O O O Hf O O O Hf Hf O O O O Hf O O O O O O Hf Hf O Hf O Hf O O Hf O O Hf Hf O O Hf O Hf O Hf O Hf O Hf O O Hf O Hf O O Hf O O O O O O O Hf Hf O O In O O O O O O O Ga O O Ga O In Ga O In In Ga Ga O In O Ga In O O O", "tags": "101011000000111100101101001100010011001110100001010111001011010010110110211222221212112212212221212111111112222111222112211211122212121221211211111111111111111111111111111111", "positions_angstrom": [[9.595, 7.403, 10.538], [6.463, 9.793, 5.324], [8.069, 6.099, 12.325], [7.145, 3.904, 5.704], [6.66, 6.804, 14.353], [9.312, 0.819, 9.068], [5.062, 9.721, 6.162], [4.737, 3.018, 6.248], [2.286, 0.317, 6.241], [1.471, 7.931, 7.51], [6.609, 5.971, 8.597], [3.157, 4.156, 7.978], [3.666, 5.996, 11.415], [9.382, 5.996, 11.36], [1.177, 8.162, 9.124], [4.782, 4.963, 12.023], [5.326, 6.929, 8.222], [5.747, 4.28, 6.439], [2.911, 6.636, 12.662], [3.699, 2.698, 7.437], [0.154, 8.61, 10.311], [4.829, 1.665, 11.18], [3.79, 0.089, 5.605], [4.216, 10.224, 14.874], [8.681, 3.822, 6.272], [6.807, 9.943, 8.591], [9.975, 10.073, 9.873], [4.259, 7.242, 10.533], [4.597, 8.189, 6.052], [6.177, 4.528, 7.99], [0.676, 4.201, 8.616], [3.686, 1.651, 10.005], [8.748, 3.639, 7.892], [8.982, 10.395, 5.384], [0.124, 5.726, 12.323], [6.716, 6.354, 10.138], [1.889, 9.407, 6.953], [8.011, 6.479, 7.876], [9.778, 2.203, 9.804], [7.683, 0.716, 9.1], [2.191, 4.186, 9.291], [4.516, 2.015, 8.656], [5.552, 0.271, 15.642], [9.978, 0.842, 7.601], [9.97, 1.032, 5.985], [5.452, 10.163, 7.701], [8.366, 7.775, 5.562], [2.475, 2.789, 10.099], [2.732, 6.909, 7.258], [4.504, 10.434, 13.287], [0.962, 0.732, 5.377], [10.156, 1.346, 18.212], [2.814, 0.3, 10.132], [4.441, 1.492, 12.734], [9.45, 2.54, 5.625], [2.49, 1.681, 7.115], [6.072, 7.903, 12.133], [7.912, 9.303, 5.903], [5.806, 7.674, 10.572], [6.354, 9.005, 9.816], [9.066, 6.73, 6.616], [7.33, 7.399, 12.986], [4.341, 6.862, 6.913], [4.889, 5.607, 6.008], [9.589, 1.566, 14.0], [9.337, 5.275, 5.934], [9.72, 3.729, 9.184], [9.296, 5.809, 15.204], [0.046, 7.358, 6.946], [2.587, 5.333, 10.339], [9.194, 4.758, 10.308], [7.828, 9.237, 7.536], [10.074, 9.666, 22.687], [9.687, 6.02, 20.592], [6.121, 8.714, 17.693], [0.687, 0.916, 22.408], [7.406, 7.916, 23.778], [6.254, 2.666, 24.217], [4.815, 2.664, 22.698], [3.446, 9.658, 24.16], [4.828, 9.465, 20.552], [1.002, 6.166, 24.223], [9.878, 9.648, 20.638], [6.255, 6.169, 24.217], [6.084, 4.51, 19.585], [4.421, 2.643, 20.581], [7.407, 4.417, 23.783], [3.445, 6.161, 24.171], [2.928, 0.612, 15.328], [0.688, 4.414, 22.411], [10.072, 2.666, 22.69], [9.66, 10.236, 16.821], [3.409, 0.914, 22.212], [5.935, 4.414, 22.401], [3.446, 2.656, 24.176], [2.821, 1.82, 12.722], [10.073, 6.166, 22.686], [4.502, 0.283, 18.342], [1.003, 2.663, 24.227], [0.919, 7.53, 19.56], [2.166, 9.985, 20.229], [3.858, 8.702, 15.45], [7.923, 0.937, 16.42], [3.612, 0.794, 20.054], [9.299, 7.887, 19.789], [1.001, 9.518, 16.906], [2.637, 8.139, 20.239], [5.936, 7.912, 22.392], [4.818, 6.162, 22.697], [3.412, 7.902, 22.212], [8.694, 2.67, 24.155], [5.561, 7.915, 19.459], [6.839, 6.166, 17.033], [1.936, 4.776, 19.353], [2.155, 7.911, 23.797], [2.153, 4.411, 23.803], [8.662, 4.416, 22.198], [3.751, 7.768, 18.658], [3.984, 4.48, 19.875], [8.662, 0.92, 22.198], [7.403, 0.917, 23.781], [7.382, 6.968, 19.861], [0.689, 2.98, 18.836], [8.694, 9.667, 24.148], [6.493, 4.162, 17.531], [10.041, 2.636, 20.477], [9.037, 0.823, 19.918], [3.41, 4.404, 22.219], [1.004, 9.664, 24.224], [4.819, 9.662, 22.689], [8.321, 4.11, 18.466], [2.155, 0.912, 23.799], [10.272, 2.678, 15.066], [0.69, 7.917, 22.403], [7.962, 4.968, 20.184], [6.255, 9.666, 24.211], [8.694, 6.17, 24.15], [6.734, 3.782, 15.436], [8.665, 7.914, 22.196], [8.608, 9.626, 18.498], [4.508, 6.329, 20.577], [5.933, 0.916, 22.396], [2.954, 5.028, 16.383], [6.553, 0.285, 17.758], [0.746, 9.087, 11.773], [5.253, 2.443, 13.772], [9.976, 8.698, 14.019], [1.537, 4.768, 14.668], [10.056, 10.679, 14.747], [1.194, 7.768, 14.507], [1.952, 6.67, 16.947], [8.296, 8.664, 13.029], [5.786, 2.264, 17.313], [8.882, 8.543, 15.929], [10.346, 4.462, 15.568], [8.043, 1.758, 13.741], [9.586, 6.805, 18.044], [0.813, 6.082, 18.362], [7.173, 1.063, 19.489], [5.52, 7.446, 15.999], [1.407, 6.22, 13.468], [0.169, 1.705, 12.776], [5.687, 4.744, 13.854], [1.807, 2.395, 14.366], [8.554, 6.813, 16.508], [6.755, 1.894, 15.08], [4.311, 4.57, 17.829], [3.759, 1.66, 17.037], [2.423, 2.036, 18.849], [2.028, 8.326, 16.082], [1.346, 0.59, 11.494], [0.524, 4.368, 17.313], [4.36, 5.744, 15.287], [2.732, 3.078, 16.071]]}, "run_times": ["melt and quench of 2 cells with the learned potential PET-MAD, 64 runs (174 atoms): 2,272 to 5,808 s each on 4 vCPUs (AMD EPYC, Intel Xeon).", "r²SCAN relaxation, 127 runs (174 atoms): 98 to 1,355 s each on 16 vCPUs (AMD EPYC, Intel Xeon).", "HSE06 single point, 4 runs (174 atoms): 565 to 763 s each on 16 vCPUs (AMD EPYC)."]}